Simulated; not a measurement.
{"formula": "CuNiMnTe3", "space_group": "P2_1/m", "property": "electric field gradients and quadrupole couplings", "method": {"name": "r²SCAN+rVV10", "program": "our DFT code", "known_error": "In our tests on 74 crystals, none a known magnet or with a U, 83 quadrupole couplings lay typically 10% from the measured ones, but small ones can be far off, and in four salts with nearly degenerate d orbitals Fe's Mössbauer splittings were mostly 1.6 to 3 times too large."}, "notes": ["The gradients are for atoms at rest. Vzz is the tensor's principal value of largest size. A coupling is the size of eQVzz/h, for the isotope's tabulated quadrupole moment Q (Stone, IAEA, INDC(NDS)-0833, 2021). A site's number counts its element's sites in the structure's order.", "Spin–orbit coupling is left out, which can move the gradients at and beside Te. In our tests it moved some heavy elements' by next to nothing, and Bi's in Bi₂Se₃ by over half.", "The gradient at Ni is less sure than the known error says. In our repeats of gradients over 0.3 × 10²¹ V/m² that passed our other checks, our DFT code's and VASP's sizes differed by over a quarter at 17 of 48 sites of Ni and 12 of 44 of Ir, against 4% of all others.", "The gradients are those of the magnetic state, whose order, uneven filling of the orbitals or slight distortion can give a site a gradient or an asymmetry that the structure's symmetry forbids. Where it makes a site's atoms differ, the largest is given. An NQR line leaves out the hyperfine field of that order, which would split it.", "The remaining notes are on the crystal's structure and ground state.", "r²SCAN+rVV10 can give a metal moments that are too large, or that the real one lacks, and can choose the wrong order."], "caution": "Some of these results are doubtful; see the notes after them.", "structure": {"cell": {"a": 7.436, "b": 3.78, "c": 10.135, "beta": 103.91}, "sites": [["Cu", "2e", 0.0424, 0.25, 0.4266], ["Ni", "2e", 0.5803, 0.25, 0.0814], ["Mn", "2e", 0.2231, 0.25, 0.7029], ["Te", "2e", 0.5828, 0.25, 0.8324], ["Te", "2e", 0.7162, 0.25, 0.4902], ["Te", "2e", 0.9309, 0.25, 0.1639]], "relaxed_in": "r²SCAN+rVV10", "starting_structure": "a calculated one from the Open Quantum Materials Database"}, "values": {"sites": {"Cu": {"Vzz_1e21_V_per_m2": -1.29, "asymmetry": 0.9, "Vzz_axis": "towards a neighbouring Te", "isotope": "63Cu", "quadrupole_coupling_size_MHz": 6.86, "highest_NQR_line_MHz": 3.86}, "Ni": {"Vzz_1e21_V_per_m2": -1.19, "asymmetry": 0.67, "isotope": "61Ni", "quadrupole_coupling_size_MHz": 4.67, "highest_NQR_line_MHz": 2.5}, "Mn": {"Vzz_1e21_V_per_m2": -0.5, "asymmetry": 0.38, "isotope": "55Mn", "quadrupole_coupling_size_MHz": 3.97, "highest_NQR_line_MHz": 1.16}, "Te1": {"Vzz_1e21_V_per_m2": -13.6, "asymmetry": 0.35}, "Te2": {"Vzz_1e21_V_per_m2": -13.1, "asymmetry": 0.09}, "Te3": {"Vzz_1e21_V_per_m2": -6.51, "asymmetry": 0.02}}}, "ground_state": {"method": "r²SCAN+rVV10", "program": "our DFT code", "energy_above_hull_meV_per_atom": 71, "magnetic_order": "ferrimagnetic", "kind_of_order_is_decided_in_this_method": false}, "notes_on_the_results": {"notes": ["By Löwdin's projections, Cu's d orbitals hold 9.76 electrons, and dxy + dx²−y² − (dxz + dyz)/2 − dz² is −0.01, with z along the axis of Vzz. These counts move charge from anions to cations, so they compare only between sites with like neighbours, and to about 0.03 electron. A positive imbalance makes Vzz more positive, but uneven p orbitals, which aren't counted, often outweigh it.", "At Ni, Mn, Te1, Te2 and Te3, a coarser mesh of k-points may change the gradient by up to a quarter, or by 0.04 × 10²¹ V/m² where it is small.", "Where the asymmetry is near 1, Vzz's sign and axis say little.", "The remaining notes are on the crystal's structure and ground state.", "The magnetic order is undecided, since the lowest states are too close to rank with confidence."]}, "run_times": {"this_property": ["Our DFT code, r²SCAN+rVV10 single point with electric field gradients, 2 runs (12 atoms, spin-polarised): 1.9 min (330 k-points) and 4.1 min (700 k-points) on 16 vCPUs (Intel Xeon).", "Our DFT code, r²SCAN+rVV10 single point (12 atoms, 480 k-points, spin-polarised): 3.2 min on 16 vCPUs (Intel Xeon).", "Together these used 2.4 vCPU-hours."]}}